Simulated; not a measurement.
{"formula": "CsSrNp2O7", "space_group": "C2/m", "property": "magnetic ground state among collinear orders", "method": {"name": "r²SCAN+U (U = 1 eV on Np)", "program": "our DFT code", "known_error": "Our tests don't give its error for the magnetic order of a compound of Np or Pu, and it can choose the wrong order, or give one to a crystal that really has none."}, "notes": ["The moments are spins alone, and a site's is that within a sphere whose radius is about 0.4 of its atom's shortest bond.", "A label such as Np2 counts that element's sites, in the structure's order.", "The values with spin–orbit coupling rest on a further run, with no atom moved and the spins started along c. All the others leave it out. A small change in an actinide's spin doesn't show that the coupling matters little.", "The moments on neptunium are the spins alone, without the orbital moment, which opposes the spin and is usually as large or larger. The real moments on neptunium, and their order, may be quite different, or they may vanish.", "With spin–orbit coupling a gap in r²SCAN+U is usually too narrow, so it needn't be nearer the real one than the gap without.", "With a U, an order of the f orbitals can distort a crystal far more than it really does."], "caution": "Some of these results are doubtful; see the notes after them.", "structure": {"cell": {"a": 22.588, "b": 6.027, "c": 6.046, "beta": 105.03}, "sites": [["Cs", "2a", 0, 0, 0], ["Cs", "2d", 0, 0.5, 0.5], ["Sr", "4i", 0.2492, 0, 0.2521], ["Np", "4i", 0.1519, 0, 0.6534], ["Np", "4i", 0.3453, 0, 0.8499], ["O", "4i", 0.067, 0, 0.6036], ["O", "4i", 0.2464, 0, 0.6859], ["O", "4i", 0.4304, 0, 0.9842], ["O", "8j", 0.1549, 0.2574, 0.3933], ["O", "8j", 0.1785, 0.2568, 0.9347]], "relaxed_in": "r²SCAN+U (U = 1 eV on Np)", "starting_structure": "a calculated one from the Alexandria database"}, "values": {"magnetic_order": "antiferromagnetic", "kind_of_order_is_decided_in_this_method": true, "net_moment_μB_per_formula_unit": 0.0, "site_moments_μB": {"Np2": [1.03, -1.03], "Np1": [1.62, -1.62], "O3": [0.09, -0.09], "O1": [0.13, -0.13], "O5": [0.05, -0.05], "O4": [0.06, -0.06]}, "with_spin_orbit": {"sizes_of_spin_moments_μB": {"Np": {"from": 0.95, "to": 1.48}}}, "without_it_on_the_same_k_points": {"sizes_of_spin_moments_μB": {"Np": {"from": 1.03, "to": 1.62}}}, "list_of_orders_from_another_structure_or_filling": [{"order": "spins opposed in all of the Np–Np pairs at 4.21 Å, all at 4.28 Å and all at 6.72 Å", "energy_meV_per_magnetic_atom": -35}, {"order": "spins opposed in all of the Np–Np pairs at 4.21 Å, all at 4.28 Å and none at 6.72 Å", "energy_meV_per_magnetic_atom": -33}, {"order": "spins opposed in none of the Np–Np pairs at 4.21 Å, all at 4.28 Å and all at 6.72 Å", "energy_meV_per_magnetic_atom": -17.5}, {"order": "spins opposed in none of the Np–Np pairs at 4.21 Å, all at 4.28 Å and none at 6.72 Å", "energy_meV_per_magnetic_atom": -14.9}, {"order": "the ground state's order (spins opposed in all of the Np–Np pairs at 4.21 Å, none at 4.28 Å and all at 6.72 Å)", "energy_meV_per_magnetic_atom": -11.6}, {"order": "parallel spins", "energy_meV_per_magnetic_atom": 0}]}, "ground_state": {"method": "r²SCAN+U", "program": "our DFT code", "energy_above_hull_meV_per_atom": 79}, "repeats": [{"of": "relaxation and ground state", "report": ["VASP relaxed CsSrNp₂O₇ again in r²SCAN+U, from our DFT code's structure and magnetic order, with VASP's own PAW files. Our DFT code's values are in brackets.", "It has space group C2/m, with a = 22.645 Å (22.588 Å), b = 6.029 Å (6.027 Å), c = 6.048 Å (6.046 Å), β = 105.04° (105.03°), and no atom shifted by more than 0.014 Å within the cell.", "Formation energy: −3.016 eV per atom (−3.018).", "Volume: 18.12 Å³ per atom (18.07).", "Gap: 1.61 eV (1.61).", "Largest site moment: 1.61 μB (1.62).", "VASP's U acts within its atomic spheres, on other orbitals than our DFT code's, so the codes differ more than they would without a U. VASP's fitted energies for Np and O were matched to our DFT code's results, so the formation energies agree partly by construction.", "The repeat ended in the magnetic order that it was started in.", "VASP can't search for the lowest filling of the f orbitals, so it was started from the one that our DFT code found, and kept that. Started from free atoms instead, it finds the same filling."], "run_times": {"this_calculation": ["The learned potential PET-OMat, finite-difference Hessian to precondition DFT's relaxation (22 atoms): 11 s on 4 vCPUs (AMD EPYC).", "VASP, r²SCAN+U relaxation (22 atoms, 96 k-points, spin-polarised, 3 steps): 33 min on 32 vCPUs (AMD EPYC).", "VASP, r²SCAN+U single point (22 atoms, 96 k-points, spin-polarised): 23 min on 16 vCPUs (AMD EPYC).", "VASP, r²SCAN+U single point with band energies (22 atoms, 96 k-points, bands at 96 k-points, spin-polarised): 35 min on 32 vCPUs (Intel Xeon).", "Together these used 42 vCPU-hours."]}}], "notes_on_the_results": {"notes": ["By their coarse meshes of k-points, the list's energies can be several meV off.", "The crystal's relaxation began in space group P4/mmm with 11 atoms in the primitive cell, and didn't keep that symmetry.", "Spins are opposed in all of the Np1–Np2 pairs at 4.22 Å and in none at 4.24 Å. The spins form alternating (100) layers, 4.2 to 6.7 Å apart. In the usual tetragonal axes of the undistorted crystal, they are (001) layers. The pairs that O bridges at over 140° are Np–O–Np at 4.22 Å (159°), all opposed; and Np–O–Np at 4.24 Å (151°) and 4.30 Å (178°), all parallel.", "This is the lowest state found from 13 collinear starts. The list's distances and energies, per Np, are from rougher runs with fewer k-points, on the structure to which parallel spins first relaxed. With the two compared states relaxed and with the full k-points, this state lies 8.1 meV per Np below parallel spins. The order that is lowest in the list has no final run to set against this one, so the pattern of the opposed spins is in doubt. The list leaves out further states, from −10.9 up. In the list, the states at −11.6 and 0 are metals.", "Parallel spins gain 183 meV per Np by a distortion that changes the crystal's symmetry, to which an opposed order led, and the comparison allows for that. Much of that gain may come from another filling of the f orbitals, and not from the atoms' moves.", "The list is from before parallel spins gained 183 meV per Np, so its differences hold much of that gain, and aren't couplings of the spins.", "The electrons with a U may settle in several states, and this is the lowest that a search found in this cell. The orbitals with a U have less symmetry than the starting structure, and the atoms were free to follow. A run that starts from free atoms' orbitals, with high parallel spins, ends instead in a metal. That lies 14 meV per atom above the lowest state that a search of the orbitals finds, with both on a starting guess that a learned potential had relaxed and DFT hadn't."]}}